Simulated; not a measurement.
{"formula": "NaPaF5", "space_group": "C2/c", "property": "magnetic ground state among collinear orders", "method": {"name": "r²SCAN", "program": "dft", "known_error": "On compounds of Ce, Yb and the actinides in our tests, it told rightly whether a magnet has a net moment or is an antiferromagnet in 29 of 41, and gave moments to 30 of 43 that have no magnetic order. Its competing phases and elements may have used any of our builds. Put on one zero, their energies agreed within 0.13 meV per atom in nine of ten, but about one magnetic run in fifty ended in another state."}, "notes": ["The moments are spins alone, and a site's is that within a sphere whose radius is about 0.4 of its atom's shortest bond.", "The values with spin–orbit coupling rest on a further run, with no atom moved and the spins started along c. All the others leave it out.", "Few compounds of Pa have been made, so a missing competing phase is likelier than usual.", "A partly filled 5f shell has several states in r²SCAN, and a calculation can end in one that is up to 0.1 eV per atom above the lowest, with another gap and another ranking of the magnetic orders.", "The moments on protactinium are the spins alone, without the orbital moment, which opposes the spin and is usually as large or larger. The real moments on protactinium, and their order, may be quite different, or they may vanish.", "r²SCAN puts the filled 5f levels of protactinium too high and the empty ones too low, so the real gap may be much wider than r²SCAN's, as it was by 1.5 to 2 eV in our tests of three dioxides.", "With spin–orbit coupling a gap in r²SCAN is usually too narrow, so it needn't be nearer the real one than the gap without."], "caution": "Some of these results are doubtful; see the notes after them.", "values": {"magnetic_order": "antiferromagnetic", "kind_of_order_is_decided_in_this_method": true, "net_moment_μB_per_formula_unit": 0.0, "site_moments_μB": {"Pa": [0.77, -0.77]}, "with_spin_orbit": {"sizes_of_spin_moments_μB": {"Pa": 0.71}}, "without_it_on_the_same_k_points": {"sizes_of_spin_moments_μB": {"Pa": 0.77}}, "list_of_orders": [{"order": "spins opposed in all of the Pa–Pa pairs at 4.00 Å, none at 5.56 Å and all at 5.96 Å", "energy_meV_per_magnetic_atom": -1.5}, {"order": "the ground state's order (spins opposed in all of the Pa–Pa pairs at 4.00 Å, all at 5.56 Å and none at 5.96 Å)", "energy_meV_per_magnetic_atom": -1.5}, {"order": "spins opposed in all of the Pa–Pa pairs at 4.00 Å, half at 5.56 Å and half at 5.96 Å", "energy_meV_per_magnetic_atom": -1.5}, {"order": "spins opposed in half of the Pa–Pa pairs at 4.00 Å, half at 5.56 Å and none at 5.96 Å", "energy_meV_per_magnetic_atom": -0.8}, {"order": "parallel spins", "energy_meV_per_magnetic_atom": 0}]}, "structure": {"cell": {"a": 9.448, "b": 7.254, "c": 7.819, "beta": 113.02}, "sites": [["Na", "4a", 0, 0, 0], ["Pa", "4e", 0, 0.4422, 0.25], ["F", "4e", 0, 0.1378, 0.25], ["F", "8f", 0.0094, 0.3298, 0.9594], ["F", "8f", 0.2449, 0.4495, 0.3635]], "relaxed_in": "r²SCAN", "starting_structure": "a calculated one from the Alexandria database"}, "ground_state": {"method": "r²SCAN", "program": "dft", "energy_above_hull_meV_per_atom": 61}, "notes_on_the_results": {"notes": ["By their coarse meshes of k-points, the list's energies can be several meV off.", "Spins are opposed in all of the Pa–Pa pairs at 4.00 Å and in all at 5.56 Å. The spins form alternating (001) layers, 3.6 Å apart.", "This is the lowest state found from 11 collinear starts. The list's distances and energies, per Pa, are from rougher runs with fewer k-points, on the structure relaxed from parallel spins. With the full k-points, and relaxed only where that promised a gain, this state lies 1.5 meV per Pa below parallel spins. Relaxing this order promised next to no gain, so its structure is the one to which the parallel start relaxed. The list leaves out further states, from −0.8 up."]}}